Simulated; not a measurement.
{"formula": "Rb2Y2SnS6", "space_group": "C2/m", "property": "electric field gradients and quadrupole couplings", "method": {"name": "r²SCAN+rVV10", "program": "dft", "known_error": "In our tests on 74 crystals, 83 quadrupole couplings of various elements lay typically 10% from the measured ones, and within 25% four times in five, though small ones can be far off."}, "notes": ["The gradients are for atoms at rest. Vzz is the tensor's principal value of largest size. A coupling is the size of eQVzz/h, for the isotope's tabulated quadrupole moment Q (Stone, IAEA, INDC(NDS)-0833, 2021). A site's number counts its element's sites in the structure's order.", "Spin–orbit coupling is left out, which can move the gradients at and beside Sn. In our tests it moved some heavy elements' by next to nothing, and Bi's in Bi₂Se₃ by over half.", "The remaining notes are on the crystal's structure and ground state.", "The gap in r²SCAN+rVV10 is typically 20 to 30% too narrow, by our tests."], "values": {"sites": {"Rb": {"Vzz_1e21_V_per_m2": -6.25, "asymmetry": 0.14, "Vzz_axis": "at 45° to its shortest bond (to S)", "isotope": "87Rb", "quadrupole_coupling_size_MHz": 20.2, "highest_NQR_line_MHz": 10.1}, "Y": {"Vzz_1e21_V_per_m2": 2.72, "asymmetry": 0.01}, "Sn": {"Vzz_1e21_V_per_m2": -2.41, "asymmetry": 0.39}, "S1": {"Vzz_1e21_V_per_m2": 8.98, "asymmetry": 0.01, "isotope": "33S", "quadrupole_coupling_size_MHz": 15.1, "highest_NQR_line_MHz": 7.54}, "S2": {"Vzz_1e21_V_per_m2": 8.34, "asymmetry": 0.04, "isotope": "33S", "quadrupole_coupling_size_MHz": 14.0, "highest_NQR_line_MHz": 7.0}}}, "structure": {"cell": {"a": 6.804, "b": 11.72, "c": 8.138, "beta": 106.76}, "sites": [["Rb", "4g", 0, 0.1712, 0], ["Y", "4h", 0, 0.3329, 0.5], ["Sn", "2c", 0, 0, 0.5], ["S", "4i", 0.2489, 0, 0.3138], ["S", "8j", 0.2242, 0.1582, 0.6886]], "relaxed_in": "r²SCAN+rVV10", "starting_structure": "a calculated one from the Alexandria database"}, "ground_state": {"method": "r²SCAN+rVV10", "program": "dft", "energy_above_hull_meV_per_atom": 25, "magnetic_order": "none"}, "run_times": {"this_property": ["r²SCAN+rVV10 single point with electric field gradients (11 atoms, 135 k-points): 7 s on 16 vCPUs (Intel Xeon)."]}}